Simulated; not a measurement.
{"material": "amorphous SiO₂/largely crystalline HfO₂ with an oxide layer of 75% Nd and 25% Dy", "family": "dipole layers between amorphous silica and largely crystalline hafnia", "design": {"dopant": "Dy", "codopant": "Nd", "share": 75}, "added_cations_1e14_per_cm2": {"Dy": 1.81, "Nd": 5.44}, "method": "Learned potentials made this structure. NEP89 quenched the two films, and PET-MAD relaxed them, and then, with every mass set to 25 u, melted the middle of the stack at 5000 K, held it at 3200 K for 4.5 ps, cooled it to 1400 K in 9 ps and then to 100 K, and relaxed it. r²SCAN in our DFT code at 500 eV (PAW, Γ point, dipole correction) then relaxed it for up to 12 steps, towards 0.12 eV/Å. Atoms tagged 0 stayed where the potentials put them, and those tagged 2 moved as one body. The undoped stacks' and crystalline oxides' values were calculated beforehand in our DFT code, with the same PAW files. A threshold shift is the vacuum step of a blank, which is the same stack with a layer of HfO₂, less this stack's. The learned potential is poor for open 4f shells, so it melted Y in place of Dy, and only the DFT relaxation tells the two apart. There Dy is trivalent, with its 4f electrons held in the core, so their levels are left out of the gap. The learned potential is poor for open 4f shells, so it melted La in place of Nd, and only the DFT relaxation tells the two apart. There Nd is trivalent, with its 4f electrons held in the core, so their levels are left out of the gap.", "check_against_measurements": "This method missed its check: for six elements, differences between mean shifts were 0.32 V off, where 0.25 was allowed and predicting no change gives 0.44. That supports a large change's direction, and not its size. The other quantities are unchecked. Measured with Dy alone, in other stacks: about −0.25 V from a 1 nm cap, of which an unknown share reached the interface (Van Elshocht et al., Journal of Vacuum Science and Technology B 27, 209, 2009). No measured shift was compared for Nd.", "limits": "There is no silicon channel, gate metal or fixed charge, and the layer was put at the interface by hand. The potentials have no explicit long-range electrostatics. PET-MAD's energies favour large dipoles more than r²SCAN's do, so it probably exaggerates differences between layers. The slab's free faces can set its gap. The melt's height is fixed by an assumed volume for each oxide, which the added thickness mostly repeats.", "note": "This is one small glass. Its step scatters from glass to glass by 0.6 to 1.2 V, depending on the layer, so only the mean of many is a prediction. A state's shares are as our DFT code divides it among the atoms, and another division would give other shares.", "caution": "Some of these results are doubtful; see the notes after them.", "zero_of_the_shifts": "The blank only adds HfO₂ to HfO₂, which should shift nothing, yet its vacuum step lies 0.26 ± 0.05 V from that of the stack with no layer, for an unknown cause. So the zero of these shifts is unsure by about that much, and those from the blank were mostly more negative than the measured ones.", "threshold_shift_of_all_cells_V": {"mean": -0.584, "standard_error": 0.072, "cells": 128, "mean_from_the_stack_with_no_layer": -0.319}, "r2SCAN": {"vacuum_step_hafnia_less_silica_eV": -0.57, "slab_gap_eV": 4.023, "highest_filled_state_shares": {"O": 0.95, "Si": 0.0, "Hf": 0.05, "Nd": 0.0, "Dy": 0.0}, "lowest_empty_state_shares": {"O": 0.58, "Si": 0.04, "Hf": 0.21, "Nd": 0.13, "Dy": 0.04}, "threshold_shift_V": -0.601, "largest_force_left_eV_per_angstrom": 0.099, "dopants": {"Dy": {"effective_coordination_number": 4.69, "oxygen_bond_angstrom": 2.24, "share_of_its_oxygens_on_Si": 0.3, "share_of_its_oxygens_on_Hf": 0.5}, "Nd": {"effective_coordination_number": 5.44, "oxygen_bond_angstrom": 2.4, "share_of_its_oxygens_on_Si": 0.58, "share_of_its_oxygens_on_Hf": 0.46}}, "Si_O_Si_bridges": 41, "oxygens_on_one_Si": 14, "O_O_bonds": 0}, "structure_from_the_learned_potentials": {"cell_angstrom": [10.5, 10.5, 29.0], "elements": "O O O O O Si Si O O O O O O O Si O O Si O O O Si Si Si Si O O Si O O O Si O Si O O O O O O O Si O O O Si O Si O O Si Si O O Si O Si O O Si Si O O O Si O Si O O Si O Si Hf Hf Hf Hf Hf O O O O Hf O O Hf O Hf Hf Hf O O O O Hf O Hf O O O O O O O O O O O O O O O Hf Hf O Hf O Hf O O O Hf O Hf O O O O Hf O Hf O Hf Hf Hf O O O O O O O O O Hf O Nd O O O Dy O Nd Dy Nd O O Nd Nd O O O O O Nd", "tags": "11101111001111100001111010001011000001101101100001000001001011000110000121212121212221212211122211122221221121121221221211112211111121221221221111111111111111111111", "positions_angstrom": [[3.937, 6.894, 13.67], [2.203, 7.776, 10.466], [2.18, 4.722, 9.887], [6.349, 4.383, 5.594], [7.098, 8.816, 9.311], [3.7, 10.294, 13.024], [4.554, 3.902, 16.987], [4.84, 9.192, 12.51], [3.03, 7.819, 5.947], [0.044, 4.913, 8.325], [10.17, 0.326, 9.833], [6.944, 2.396, 12.52], [8.368, 9.409, 11.853], [6.924, 4.702, 11.137], [5.107, 7.596, 12.861], [4.617, 9.996, 6.115], [5.6, 1.878, 5.601], [1.66, 4.864, 8.381], [2.139, 3.711, 7.349], [3.13, 3.496, 16.329], [5.257, 6.789, 11.414], [6.059, 3.358, 11.504], [2.462, 8.821, 9.277], [7.954, 4.515, 5.859], [6.527, 6.166, 10.614], [3.749, 8.804, 8.296], [10.024, 2.492, 7.28], [2.183, 3.877, 5.728], [5.94, 2.598, 10.083], [4.959, 3.397, 7.674], [6.482, 7.559, 13.751], [8.502, 2.49, 13.124], [3.728, 3.622, 5.298], [8.817, 10.15, 5.995], [9.662, 0.844, 5.263], [1.021, 2.878, 5.133], [1.15, 9.013, 8.293], [4.679, 3.829, 12.168], [6.342, 6.364, 9.026], [2.187, 6.271, 7.786], [8.641, 4.002, 13.656], [2.724, 1.24, 10.555], [5.723, 0.973, 8.073], [9.639, 8.4, 9.802], [2.383, 10.208, 10.163], [6.803, 7.678, 8.146], [1.872, 5.429, 5.32], [10.202, 9.527, 8.777], [5.679, 7.827, 6.977], [3.573, 1.112, 11.947], [5.149, 3.364, 6.046], [10.038, 2.383, 5.653], [9.385, 9.998, 7.496], [8.171, 4.303, 7.474], [5.798, 0.552, 6.491], [3.56, 1.895, 9.358], [9.48, 3.697, 8.222], [8.848, 3.365, 5.113], [1.318, 2.036, 10.769], [4.233, 8.568, 6.782], [8.162, 8.542, 10.548], [9.409, 2.956, 9.67], [7.244, 10.468, 6.112], [8.555, 5.945, 5.342], [9.135, 7.288, 6.062], [2.229, 9.661, 13.084], [5.037, 2.243, 8.808], [8.223, 7.359, 7.42], [0.26, 7.228, 6.239], [1.817, 6.752, 6.275], [8.934, 8.699, 5.26], [10.214, 1.823, 10.519], [0.917, 1.323, 23.451], [4.83, 4.741, 19.748], [3.511, 3.073, 22.366], [10.335, 8.336, 19.741], [8.76, 6.573, 22.343], [8.5, 0.694, 17.108], [2.395, 4.822, 22.071], [9.096, 8.147, 17.977], [7.64, 4.824, 22.058], [1.339, 4.665, 15.853], [4.882, 3.077, 23.84], [7.324, 10.067, 23.876], [6.176, 1.321, 23.462], [10.486, 3.063, 15.906], [3.512, 6.575, 22.363], [10.125, 1.124, 16.103], [8.758, 10.073, 22.342], [2.068, 3.071, 23.887], [9.2, 4.872, 18.145], [9.01, 6.684, 20.24], [6.512, 7.919, 18.79], [6.177, 4.823, 23.46], [10.126, 3.073, 23.818], [0.921, 4.82, 23.453], [1.086, 3.003, 20.004], [9.268, 8.526, 14.5], [7.228, 6.11, 16.634], [4.921, 1.329, 21.881], [4.922, 8.323, 21.879], [7.325, 6.573, 23.874], [2.067, 6.573, 23.88], [3.674, 10.101, 20.247], [7.641, 8.322, 22.055], [10.169, 1.326, 21.861], [0.526, 1.302, 17.9], [9.039, 3.022, 20.193], [10.169, 8.327, 21.863], [6.664, 5.129, 19.529], [3.437, 0.914, 17.951], [6.178, 8.32, 23.458], [7.872, 6.346, 18.59], [7.325, 3.074, 23.876], [0.92, 8.324, 23.451], [1.045, 6.557, 19.896], [3.51, 10.076, 22.363], [4.881, 10.076, 23.835], [3.877, 6.592, 20.084], [2.066, 10.074, 23.884], [1.872, 10.254, 17.979], [5.184, 3.075, 18.25], [4.55, 1.338, 19.471], [6.01, 10.435, 19.16], [10.128, 6.574, 23.817], [4.881, 6.575, 23.839], [0.951, 10.13, 19.789], [4.835, 8.539, 19.689], [4.29, 5.393, 17.745], [2.391, 6.603, 18.312], [3.852, 3.07, 20.32], [0.061, 4.671, 19.687], [8.758, 3.074, 22.343], [10.346, 1.535, 19.832], [2.393, 1.325, 22.068], [10.169, 4.821, 21.865], [1.177, 8.269, 18.091], [2.396, 8.327, 22.07], [4.919, 4.828, 21.88], [8.854, 9.971, 19.976], [10.125, 10.079, 23.817], [7.64, 1.322, 22.065], [3.796, 8.284, 17.999], [7.619, 9.699, 18.157], [7.864, 7.002, 11.055], [3.979, 2.836, 14.169], [4.345, 0.508, 14.307], [9.526, 1.905, 11.983], [6.7, 9.169, 16.34], [0.733, 8.831, 11.862], [0.914, 10.063, 16.105], [8.239, 4.09, 16.14], [0.11, 7.872, 16.127], [8.939, 6.411, 13.406], [8.685, 1.452, 14.391], [2.116, 4.32, 13.978], [2.534, 5.633, 11.958], [7.388, 9.806, 14.178], [10.075, 5.769, 15.422], [2.047, 6.6, 16.245], [0.465, 6.866, 12.497], [5.604, 3.895, 15.747], [1.396, 4.858, 18.019], [5.323, 7.322, 16.172]]}, "structure_after_r2SCAN": {"cell_angstrom": [10.5, 10.5, 29.0], "elements": "O O O O O Si Si O O O O O O O Si O O Si O O O Si Si Si Si O O Si O O O Si O Si O O O O O O O Si O O O Si O Si O O Si Si O O Si O Si O O Si Si O O O Si O Si O O Si O Si Hf Hf Hf Hf Hf O O O O Hf O O Hf O Hf Hf Hf O O O O Hf O Hf O O O O O O O O O O O O O O O Hf Hf O Hf O Hf O O O Hf O Hf O O O O Hf O Hf O Hf Hf Hf O O O O O O O O O Hf O Nd O O O Dy O Nd Dy Nd O O Nd Nd O O O O O Nd", "tags": "11101111001111100001111010001011000001101101100001000001001011000110000121212121212221212211122211122221221121121221221211112211111121221221221111111111111111111111", "positions_angstrom": [[4.026, 6.878, 13.674], [2.186, 7.785, 10.48], [2.197, 4.688, 9.863], [6.349, 4.383, 5.594], [7.024, 8.877, 9.225], [3.645, 10.206, 12.992], [4.575, 3.719, 16.606], [4.843, 9.168, 12.459], [3.03, 7.819, 5.947], [0.044, 4.913, 8.325], [10.188, 0.353, 9.762], [6.892, 2.353, 12.38], [8.082, 9.689, 11.672], [6.99, 4.791, 11.202], [5.131, 7.573, 12.769], [4.617, 9.996, 6.115], [5.6, 1.878, 5.601], [1.66, 4.864, 8.381], [2.139, 3.711, 7.349], [3.132, 3.34, 15.978], [5.184, 6.78, 11.315], [6.094, 3.414, 11.409], [2.457, 8.821, 9.29], [7.954, 4.515, 5.859], [6.528, 6.214, 10.6], [3.749, 8.804, 8.296], [10.024, 2.492, 7.28], [2.183, 3.877, 5.728], [6.089, 2.722, 9.957], [4.959, 3.397, 7.674], [6.561, 7.478, 13.546], [8.436, 2.372, 12.979], [3.728, 3.622, 5.298], [8.817, 10.15, 5.995], [9.662, 0.844, 5.263], [1.021, 2.878, 5.133], [1.15, 9.013, 8.293], [4.672, 3.848, 11.985], [6.376, 6.349, 9.01], [2.187, 6.271, 7.786], [8.618, 3.884, 13.484], [2.722, 1.244, 10.531], [5.723, 0.973, 8.073], [9.573, 8.46, 9.839], [2.426, 10.243, 10.081], [6.803, 7.678, 8.146], [1.872, 5.429, 5.32], [10.202, 9.527, 8.777], [5.679, 7.827, 6.977], [3.505, 1.063, 11.957], [5.149, 3.364, 6.046], [10.038, 2.383, 5.653], [9.385, 9.998, 7.496], [8.171, 4.303, 7.474], [5.798, 0.552, 6.491], [3.639, 1.965, 9.44], [9.48, 3.697, 8.222], [8.848, 3.365, 5.113], [1.325, 2.054, 10.715], [4.233, 8.568, 6.782], [8.054, 8.682, 10.484], [9.406, 2.971, 9.672], [7.244, 10.468, 6.112], [8.555, 5.945, 5.342], [9.135, 7.288, 6.062], [2.207, 9.503, 13.016], [5.081, 2.263, 8.804], [8.223, 7.359, 7.42], [0.26, 7.228, 6.239], [1.817, 6.752, 6.275], [8.934, 8.699, 5.26], [10.232, 1.813, 10.47], [0.838, 1.146, 23.018], [4.814, 4.572, 19.338], [3.433, 2.896, 21.933], [10.31, 8.156, 19.336], [8.681, 6.396, 21.91], [8.56, 0.548, 16.873], [2.316, 4.645, 21.637], [9.093, 7.976, 17.557], [7.562, 4.647, 21.625], [1.305, 4.502, 15.519], [4.804, 2.9, 23.406], [7.246, 9.891, 23.443], [6.098, 1.145, 23.029], [10.452, 2.919, 15.56], [3.434, 6.398, 21.93], [10.164, 0.984, 15.829], [8.679, 9.896, 21.909], [1.99, 2.894, 23.454], [9.182, 4.694, 17.755], [8.974, 6.505, 19.814], [6.492, 7.737, 18.396], [6.098, 4.646, 23.026], [10.048, 2.896, 23.385], [0.842, 4.644, 23.02], [1.009, 2.839, 19.646], [9.463, 8.449, 13.936], [7.205, 5.913, 16.22], [4.843, 1.152, 21.448], [4.844, 8.146, 21.446], [7.247, 6.396, 23.441], [1.989, 6.397, 23.446], [3.581, 9.922, 19.787], [7.562, 8.146, 21.622], [10.09, 1.15, 21.428], [0.636, 1.197, 17.538], [8.951, 2.833, 19.751], [10.091, 8.15, 21.43], [6.64, 4.977, 19.116], [3.458, 0.756, 17.545], [6.1, 8.144, 23.025], [7.851, 6.178, 18.162], [7.246, 2.897, 23.443], [0.842, 8.147, 23.017], [1.016, 6.392, 19.51], [3.431, 9.899, 21.929], [4.802, 9.899, 23.401], [3.834, 6.417, 19.655], [1.988, 9.897, 23.45], [1.908, 10.08, 17.65], [5.204, 2.905, 17.876], [4.534, 1.179, 19.077], [5.974, 10.238, 18.81], [10.049, 6.397, 23.384], [4.802, 6.398, 23.406], [0.87, 9.973, 19.396], [4.814, 8.386, 19.278], [4.324, 5.23, 17.314], [2.376, 6.43, 17.942], [3.792, 2.906, 19.887], [0.018, 4.51, 19.3], [8.68, 2.897, 21.91], [10.279, 1.372, 19.412], [2.315, 1.149, 21.635], [10.091, 4.645, 21.432], [1.19, 8.105, 17.726], [2.318, 8.15, 21.636], [4.841, 4.651, 21.447], [8.788, 9.763, 19.612], [10.046, 9.902, 23.383], [7.562, 1.146, 21.631], [3.803, 8.104, 17.575], [7.605, 9.528, 17.824], [7.802, 7.146, 11.046], [3.968, 2.714, 13.88], [4.242, 0.439, 14.275], [9.537, 1.82, 11.925], [6.718, 9.03, 16.018], [0.585, 8.667, 11.968], [0.902, 9.902, 15.787], [8.198, 3.881, 15.848], [0.148, 7.722, 15.76], [8.916, 6.191, 13.185], [8.528, 1.34, 14.244], [2.115, 4.191, 13.669], [2.567, 5.628, 11.861], [7.449, 9.68, 13.954], [10.024, 5.63, 15.128], [1.994, 6.435, 15.882], [0.468, 6.619, 12.343], [5.634, 3.628, 15.374], [1.407, 4.676, 17.663], [5.319, 7.179, 15.879]]}, "notes_on_the_results": {"known_limit": "Where our DFT code holds a lanthanide's 4f shell in the core, it uses pslibrary's PAW files with an added f projector. That projector was set by agreement with VASP, so a repeat in VASP isn't wholly independent. "}, "run_times": ["melt and quench of 2 cells with the learned potential PET-MAD, 64 runs (164 atoms): 2,217 to 6,336 s each on 4 vCPUs (AMD EPYC, Intel Xeon).", "r²SCAN relaxation in our DFT code, 128 runs (164 atoms): 153 to 1,060 s each on 16 vCPUs (AMD EPYC, Intel Xeon).", "HSE06 single point in our DFT code, 4 runs (164 atoms): 430 to 1,171 s each on 16 vCPUs (AMD EPYC, Intel Xeon)."]}